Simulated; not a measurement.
{"formula": "Rb2AuBi", "space_group": "Cmcm", "property": "relaxed structure and formation energy", "method": {"name": "r²SCAN+rVV10", "program": "dft"}, "notes": ["A learned potential took the relaxation's first steps, and DFT finished it. No distortion of lower symmetry was looked for, except any that an order of spins or orbitals brings, so the crystal may be unstable against one.", "The values with spin–orbit coupling rest on a further run, with no atom moved. All the others leave it out. In our tests on four compounds of Pb, formation energies lay 0.12 eV per atom below measured enthalpies on average without the coupling, and 0.03 below with it.", "The hull is built from a list of measured and predicted phases of these elements, in the same method. Most of those were relaxed by a learned potential and then loosely by DFT, which in a few left the potential's cell as it was.", "In our tests the cohesive energies of 22 transition metals missed by 0.4 eV per atom on average, and a compound carries its elements' errors in proportion.", "Without spin–orbit coupling, which lowers free atoms of Tl, Pb, Bi and Po, the cohesive energy is too high.", "The formation energy is relative to bcc Rb, fcc Au and rhombohedral Bi."], "caution": "Some of these results are doubtful; see the notes after them.", "values": {"formation_energy_eV_per_atom": -0.485, "energy_above_hull_meV_per_atom": 0, "cohesive_energy_eV_per_atom": 2.49, "band_gap_eV": 1.26, "gap_is_direct": true, "least_direct_gap_eV": 1.26, "density_g_per_cm3": 6.28, "volume_Å3_per_atom": 38.16, "magnetic_order": "none", "formation_energy_with_spin_orbit_eV_per_atom": -0.463, "band_gap_with_spin_orbit_eV": 1.19, "least_direct_gap_with_spin_orbit_eV": 1.29, "dimensions_of_bonding": 3, "is_polar": false, "nearest_neighbours_Å": {"Au–Bi": 2.74, "Rb–Au": 3.57}, "neighbours": {"Rb": "4 Au (2 at 3.57 and 2 at 4.33 Å), 7 Rb at 3.71 to 4.53 Å and 4 Bi (1 at 3.75, 1 at 3.79 and 2 at 3.95 Å)", "Au": "2 Bi at 2.74 Å (180° apart), 2 Au at 3.47 Å and 8 Rb (4 at 3.57 and 4 at 4.33 Å)", "Bi": "2 Au at 2.74 Å (78° apart) and 8 Rb (2 at 3.75, 2 at 3.79 and 4 at 3.95 Å)"}, "lowest_mixture_of_other_formulas": [{"formula": "Rb5AuBi2", "space_group": "C2/c", "share_of_atoms": 0.5, "formation_energy_eV_per_atom": -0.506, "structure_is_by_analogy": true}, {"formula": "Rb3Au3Bi2", "space_group": "R-3m", "share_of_atoms": 0.5, "formation_energy_eV_per_atom": -0.408, "structure_is_by_analogy": true}], "energy_above_that_mixture_meV_per_atom": -28}, "structure": {"cell": {"a": 11.088, "b": 7.94, "c": 6.935}, "sites": [["Rb", "8g", 0.1674, 0.3164, 0.25], ["Au", "4a", 0, 0, 0], ["Bi", "4c", 0, 0.7327, 0.25]], "relaxed_in": "r²SCAN+rVV10", "before_relaxation": {"source": "a calculated one, made by putting other elements into a structure from the Materials Project or the Crystallography Open Database and relaxing it with the learned potential PET-OMat", "space_group": "Cmcm", "cell": {"a": 11.417, "b": 7.985, "c": 7.267}, "sites": [["Rb", "8g", 0.1688, 0.3157, 0.25], ["Au", "4a", 0, 0, 0], ["Bi", "4c", 0, 0.7378, 0.25]]}}, "notes_on_the_results": {"notes": ["Learned potentials relaxed some other structures of this formula and put them higher, and DFT didn't calculate them. The nearest is in space group F-43m, and is estimated to lie about 280 meV per atom higher.", "The relaxed crystal is itself among the listed phases, one built by analogy with a form of K₂AuBi.", "No moments survive from a start with parallel spins.", "The band gap is direct, at Γ.", "Spin–orbit coupling narrows the gap in r²SCAN+rVV10 little, if at all. In our tests on such compounds of Pb, Bi or Po, that gap was typically 20 to 30% narrower than HSE06's, which may itself be too wide."], "on_the_method": {"known_error": "On compounds with a large volume per atom in our tests, it missed measured formation enthalpies by 0.06 eV per atom and volumes by 1.7% on average. Its competing phases and elements may have used any of our builds. Put on one zero, their energies agreed within 0.13 meV per atom in nine of ten, but about one magnetic run in fifty ended in another state."}}, "run_times": {"relaxation_and_ground_state": ["r²SCAN+rVV10 single point, 2 runs (8 atoms): 6 s (3×3×3 k-mesh) and 10 s (36 k-points, spin-polarised) on 4 vCPUs.", "r²SCAN+rVV10 relaxation (8 atoms, 36 k-points, 6 steps): 25 s on 4 vCPUs (Intel Xeon).", "r²SCAN+rVV10 relaxation (8 atoms, 144 k-points, 4 steps): 12 s on 16 vCPUs (AMD EPYC).", "r²SCAN+rVV10 single point with band energies, 2 runs (8 atoms, 36 k-points): 8 s (bands at 9 k-points) and 18 s (bands at 55 k-points) on 4 vCPUs (Intel Xeon).", "r²SCAN+rVV10+SOC single point with band energies (8 atoms, 3×3×3 k-mesh, bands at 8 k-points): 5 s on 16 vCPUs (AMD EPYC).", "r²SCAN+rVV10+SOC single point with band energies (8 atoms, 3×3×3 k-mesh, with a search for the band edges over many further k-points): 33 s on 4 vCPUs (Intel Xeon).", "Together these used 11 vCPU-minutes."]}}